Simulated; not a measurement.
{"formula": "Sc3PdPt2In3", "space_group": "P-62m", "property": "surface energy and work function", "of": {"face": "(1 0 -1 0)", "termination": "half a plane of ScPdIn, with In at 1.79 Å beneath it as cut"}, "method": {"name": "r²SCAN on a slab", "program": "dft", "known_error": "In our r²SCAN tests, work functions were 0.2 eV too low on average and up to 0.7 (37 faces of 16 crystals), and five elements' mean surface energies within 21% of measurement; compounds' are untested."}, "notes": ["The surface stress is rough: in our test on one face of a metal, it went from 0.8 to 1.9 N/m with the mesh and the thickness.", "The cut leaves half of one plane on each side, and a face that ends in a whole plane can have very different values.", "The slab is bare and stoichiometric. A learned potential (PET-OMat) chose its cut and starting positions, from which r²SCAN relaxed it. A reconstruction may have been missed, and no other thickness was tried.", "The values leave out spin–orbit coupling."], "structure": {"cell": {"a": 7.616, "c": 3.453}, "sites": [["Sc", "3f", 0.403, 0, 0], ["Pd", "1a", 0, 0, 0], ["Pt", "2d", "1/3", "2/3", 0.5], ["In", "3g", 0.7285, 0, 0.5]], "relaxed_in": "r²SCAN", "starting_structure": "a calculated one from the Open Quantum Materials Database", "slab": {"atoms": 36, "thickness_A": 13.2, "surface_cell": {"a": 3.45, "b": 15.23, "gamma": 90.0}}}, "values": {"surface_energy_J_per_m2": 1.43, "work_function_eV": 4.05, "tensile_surface_stress_averaged_over_directions_N_per_m": 0.8, "outer_atoms_move_out_from_slab_middle_A": {"Sc": -0.47, "Pd": -0.19, "In": 0.23}}, "ground_state": {"method": "r²SCAN", "program": "dft", "energy_above_hull_meV_per_atom": 0, "magnetic_order": "none"}, "notes_on_the_results": {"notes": ["The cut breaks 15.2 Sc–In (3.21 Å), 7.6 Pd–In (2.69 Å), 7.6 Sc–Pd (3.07 Å), 7.6 Sc–Pt (2.89 Å) and 3.8 Pt–In (2.80 Å) bonds per nm², for the two new faces together.", "Another cut of this face gives 1.46 J/m², as the mean of its two sides."]}, "run_times": {"this_property": ["The learned potential PET-OMat, first guess at the structure, which DFT may not use (9 atoms): 11 s on 4 vCPUs (AMD EPYC).", "The learned potential PET-OMat, screening and relaxations of candidate slabs, 3 runs (at most 112 atoms): from 48 s (1 face) to 5.1 min (10 faces) on 16 vCPUs (AMD EPYC), summing to 7.0 min.", "r²SCAN relaxation in a fixed cell, 6 runs (cell with vacuum): from 48 s (18 atoms, 55 k-points, 5 steps) to 6.8 min (90 atoms, 15 k-points, 5 steps) on 16 vCPUs (Intel Xeon), summing to 16 min.", "r²SCAN single point, 8 runs: from 84 s (27 atoms, 80 k-points, cell with vacuum) to 4.2 min (90 atoms, 28 k-points, cell with vacuum) on 16 vCPUs, summing to 21 min.", "r²SCAN single point, 3 runs (9 atoms): from 2.1 min (1,280 k-points) to 2.4 min (1,274 k-points) on 4 vCPUs (Intel Xeon), summing to 6.7 min.", "Together these used 12 vCPU-hours.", "These runs were for 6 cuts of its faces together."]}}